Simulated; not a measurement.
{"formula": "RbAlF4", "space_group": "P4/mmm", "property": "phonon spectrum", "method": {"name": "harmonic phonons by finite displacements in r²SCAN", "program": "Our DFT code for the forces and phonopy 4.13 for the interpolation, with our own scripts for the force constants and sums", "known_error": "In our tests of r²SCAN, 11 of 136 crystals with a measured structure had an imaginary mode, and in 7 crystals whose lowest mode was at 20i to 73i cm⁻¹, VASP's lay within 9 cm⁻¹ of it."}, "notes": ["The force constants are from frozen waves at 10 distinct wavevectors, on a superlattice that is at least 14 Å across.", "The LO–TO splitting is from Born charges and ε∞ found by perturbation theory in our DFT code with r²SCAN.", "The optical frequencies at Γ are without the shift of the longitudinal modes.", "The zone's boundary is listed only where a wave doubles the cell.", "The dispersion's lines are in the reciprocal axes of the conventional cell, and run from Γ up to the wave that doubles the primitive cell. A point with * is interpolated, which is least sure for the lowest branches, and can make a real mode imaginary. At ζ = 0 the longitudinal modes have their shift for that direction.", "A negative frequency is an imaginary one.", "The remaining notes are on the crystal's structure and ground state.", "A measured crystal that otherwise matches it is reported with a distortion to a lower symmetry, which the calculated one lacks.", "The gap of a halide in r²SCAN is typically 25 to 35% too narrow, by our tests."], "caution": "Some of these results are doubtful; see the notes after them.", "structure": {"cell": {"a": 3.658, "c": 6.267}, "sites": [["Rb", "1a", 0, 0, 0], ["Al", "1d", 0.5, 0.5, 0.5], ["F", "2e", 0, 0.5, 0.5], ["F", "2h", 0.5, 0.5, 0.2186]], "relaxed_in": "r²SCAN", "starting_structure": "a calculated one from the Materials Project"}, "values": {"has_imaginary_modes": true, "most_imaginary_frequency_cm-1": -75, "most_imaginary_at": "M", "highest_frequency_cm-1": 779, "optical_frequencies_at_gamma_cm-1": [82, 85, 85, 208, 208, 234, 234, 240, 329, 329, 398, 537, 601, 601, 675], "highest_longitudinal_frequency_at_gamma_cm-1": 773, "frequencies_at_zone_boundary_cm-1": {"M": [-75, 37, 37, 44, 100, 100, 234, 234, 276, 343, 347, 347, 456, 464, 536, 536, 659, 663], "A": [-75, 21, 21, 43, 109, 109, 232, 232, 294, 343, 347, 347, 425, 456, 536, 536, 658, 687], "X": [-47, 61, 76, 120, 131, 141, 221, 231, 237, 260, 308, 347, 354, 465, 576, 596, 615, 669], "R": [50, 62, 80, 110, 123, 163, 213, 237, 237, 245, 306, 358, 362, 432, 569, 596, 612, 693], "Z": [56, 56, 62, 62, 95, 117, 207, 207, 236, 236, 240, 329, 329, 413, 519, 601, 601, 779]}, "dispersion_cm-1": {"(ζ, 0, 0)": {"ζ = 0": [0, 0, 0, 82, 85, 103, 208, 212, 234, 234, 240, 329, 398, 422, 537, 601, 675, 681], "ζ = 1/8*": [28, 34, 63, 76, 91, 136, 202, 211, 215, 234, 271, 327, 395, 433, 528, 600, 674, 681], "ζ = 1/4*": [50, 52, 53, 95, 108, 170, 195, 219, 225, 233, 302, 321, 385, 462, 512, 598, 672, 672], "ζ = 3/8*": [-28, 59, 68, 113, 125, 149, 218, 231, 231, 248, 312, 328, 370, 470, 536, 596, 646, 670], "ζ = 1/2": [-47, 61, 76, 120, 131, 141, 221, 231, 237, 260, 308, 347, 354, 465, 576, 596, 615, 669]}, "(ζ, ζ, 0)": {"ζ = 0": [0, 0, 0, 82, 85, 103, 208, 212, 234, 234, 240, 329, 398, 422, 537, 601, 675, 681], "ζ = 1/8*": [36, 56, 70, 73, 110, 152, 184, 200, 229, 238, 282, 352, 391, 430, 520, 585, 673, 689], "ζ = 1/4": [37, 57, 81, 97, 128, 128, 194, 214, 250, 276, 317, 375, 417, 453, 498, 546, 669, 692], "ζ = 3/8*": [11, 51, 59, 73, 95, 102, 220, 231, 267, 326, 339, 356, 464, 465, 514, 520, 665, 675], "ζ = 1/2": [-75, 37, 37, 44, 100, 100, 234, 234, 276, 343, 347, 347, 456, 464, 536, 536, 659, 663]}, "(0, 0, ζ)": {"ζ = 0": [0, 0, 0, 85, 85, 132, 208, 208, 234, 234, 240, 329, 329, 406, 537, 601, 601, 773], "ζ = 1/8*": [16, 16, 33, 83, 83, 131, 208, 208, 234, 234, 240, 329, 329, 407, 535, 601, 601, 774], "ζ = 1/4*": [31, 31, 62, 78, 78, 127, 208, 208, 235, 235, 240, 329, 329, 409, 529, 601, 601, 776], "ζ = 3/8*": [45, 45, 70, 70, 85, 122, 207, 207, 236, 236, 240, 329, 329, 411, 522, 601, 601, 778], "ζ = 1/2": [56, 56, 62, 62, 95, 117, 207, 207, 236, 236, 240, 329, 329, 413, 519, 601, 601, 779]}}, "density_of_states": {"bin_width_cm-1": 40, "percent_of_modes": [2, 13, 10, 5, 5, 10, 6, 4, 8, 5, 3, 5, 3, 4, 3, 1, 6, 4, 1, 0], "percent_imaginary": 1.2}, "mean_frequency_cm-1": null, "zero_point_energy_meV_per_atom": null, "vibrational_entropy_J_per_K_mol_atoms": null, "isochoric_heat_capacity_J_per_K_mol_atoms": null}, "ground_state": {"method": "r²SCAN", "program": "our DFT code", "energy_above_hull_meV_per_atom": 0, "magnetic_order": "none"}, "notes_on_the_results": {"notes": ["There are imaginary modes at 3 of the 10 wavevectors that were calculated. The lowest calculated mode is 75i cm⁻¹ at M. It has 100% of its kinetic energy on F, and moves the atoms mostly perpendicular to c. F moves furthest. So the crystal would distort at 0 K, unless zero-point motion prevents it. Heat can make such a structure stable, which harmonic phonons can't show.", "The sums over the modes don't count as values, since they need every mode to be real. With every imaginary mode, which is 1.2% of all, taken as a real one of the same size, the sums over the zone give a mean frequency of 300 cm⁻¹, a zero-point energy of 55.8 meV per atom, and at 298 K an entropy of 26.0 and a heat capacity of 20.2 J/(K·mol of atoms)."]}, "run_times": {"this_property": ["Our DFT code, r²SCAN single point, 24 runs: from 8 s (6 atoms, 256 k-points) to 26 s (12 atoms, 128 k-points) on 4 vCPUs (AMD EPYC), summing to 7.6 min.", "Our DFT code, r²SCAN single point, 17 runs (24 atoms, 64 k-points): 11 to 22 s each on 16 vCPUs (AMD EPYC), summing to 3.7 min.", "Our DFT code, r²SCAN DFPT permittivity and Born charges with their ground state (6 atoms, 100 k-points, further k-points of its own for the field's response): 9 s on 4 vCPUs (AMD EPYC).", "phonopy, phonon spectrum and thermal properties from given force constants (6 atoms): 2 s on 4 vCPUs (AMD EPYC).", "phonopy, phonon density of states from given force constants (6 atoms): 2 s on 4 vCPUs (AMD EPYC).", "phonopy, phonon dispersion from given force constants (6 atoms): 1 s on 4 vCPUs (AMD EPYC).", "Together these used 91 vCPU-minutes."]}}